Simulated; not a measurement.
{"formula": "CuCrF5", "space_group": "C2/c", "property": "band gap and magnetic moments under pressure", "method": {"name": "r²SCAN+U (U = 1 eV on Cr), from cells of slightly less and more volume with the shape and atoms relaxed, at 0 K", "program": "dft", "known_error": "In our tests of r²SCAN on nine mostly stiff crystals without moments, the gap's dE/d ln V was on average 1.0 eV from the measured one and its dE/dP 7 meV per GPa, though a soft crystal's error per GPa can be many times that, and those tests say nothing of a magnet's slopes."}, "notes": ["The remaining notes are on the crystal's structure and ground state.", "r²SCAN+U can choose the wrong magnetic order, or give one to a crystal that really has none."], "caution": "Some of these results are doubtful; see the notes after them.", "structure": {"cell": {"a": 8.289, "b": 6.191, "c": 7.346, "beta": 116.18}, "sites": [["Cu", "4e", 0, 0.4733, 0.25], ["Cr", "4a", 0, 0, 0], ["F", "4e", 0, 0.0939, 0.25], ["F", "8f", 0.0253, 0.2983, 0.9654], ["F", "8f", 0.253, 0.0445, 0.6377]], "relaxed_in": "r²SCAN+U (U = 1 eV on Cr)", "starting_structure": "a calculated one from the Open Quantum Materials Database"}, "values": {"gap_slope_with_pressure_meV_per_GPa": 33.4, "gap_slope_with_log_volume_eV": -2.51, "least_direct_gap_slope_with_log_volume_eV": -2.51, "log_moment_slope_with_log_volume": 0.03, "hydrostatic_bulk_modulus_GPa": 75.1}, "ground_state": {"method": "r²SCAN+U", "program": "dft", "energy_above_hull_meV_per_atom": 58, "band_gap_eV": 0.87, "magnetic_order": "antiferromagnetic"}, "notes_on_the_results": {"notes": ["With 2% less and more volume (steps of 0.02 in ln V), and the shape and atoms relaxed, in the same magnetic order, the pressure changes by +1.63 and −1.37 GPa, which is a bulk modulus of 75.1 GPa. Each 1% of volume changes a by 0.28%, b by 0.47% and c by 0.30%, and the angles too.", "The r²SCAN+U gap changes by +47 meV when squeezed and by −53 meV when stretched, so dE/d ln V is −2.51 eV and dE/dP is 33.4 meV per GPa.", "The gap stays direct, so the least direct gap has nearly the same slope.", "The integral of the spin density's size, which is 0.57 μB per atom, changes by −0.05% when squeezed and by +0.05% when stretched, so d ln m/d ln V is 0.03.", "Its elastic constants didn't settle whether the structure is mechanically stable, and these results are for it with its symmetry kept.", "The remaining notes are on the crystal's structure and ground state.", "The crystal has moments on Cu, which has no U, and in our tests on such compounds the gap in r²SCAN+U was typically a third of HSE06's."]}, "run_times": {"this_property": ["r²SCAN+U relaxation in a fixed cell, 9 runs (28 atoms, 120 k-points, spin-polarised): from 34 s (1 step) to 69 s (6 steps) on 16 vCPUs (AMD EPYC), summing to 7.6 min.", "r²SCAN+U single point with band energies, 3 runs (28 atoms, 120 k-points, spin-polarised): from 28 s to 32 s (both of those: bands at 26 k-points) on 16 vCPUs (AMD EPYC), summing to 90 s.", "Together these used 2.4 vCPU-hours."]}}